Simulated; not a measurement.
{"formula": "LaPd6Al4", "space_group": "P-6m2", "property": "optical response and colour of a metal", "method": {"name": "r²SCAN", "program": "dft", "known_error": "In our tests on 21 metals, its reflectance near 633 nm missed the measured one by 4 percentage points in the median, but by 19 to 28 in copper, TiN and AuAl₂, and in an earlier test by 38 in VN."}, "notes": ["The spectrum is that of independent particles, without local fields or spin–orbit coupling. The free electrons' damping isn't calculated, but taken as 0.1 eV. The transitions between bands are smeared by 0.1 eV, and their lifetimes, which would smooth peaks and dips, are left out.", "A reflectance is a flat surface's at normal incidence, and the colour is that of its mirror reflection in daylight. They and ε are means over polarisations. The film is free-standing and has that mean ε, and the sunlight is AM1.5G. The sphere is far smaller than the wavelength, and a value for a range is a mean over photon energy. The dip is the lowest clear local minimum from 390 to 750 nm, and its place is only rough.", "r²SCAN misplaces the f levels of La, so the transitions from or to them are unreliable.", "The lowest plasmon is taken as the first energy at which ε₁ rises through zero with an ε₂ under 2, or under 5 if that zero is sharp. The strongest peak of energy loss can lie far higher. Over 8 eV ε₁ often grazes zero, so the plasmon can be many eV wide, and another zero could have counted. Its energy hasn't been tested against measurement."], "structure": {"cell": {"a": 7.295, "c": 3.952}, "sites": [["La", "1a", 0, 0, 0], ["Pd", "3j", 0.5324, 0.4676, 0], ["Pd", "3k", 0.2006, 0.7994, 0.5], ["Al", "1c", "1/3", "2/3", 0], ["Al", "3k", 0.7958, 0.2042, 0.5]], "relaxed_in": "r²SCAN", "starting_structure": "a calculated one from the Alexandria database"}, "values": {"unscreened_plasma_energy_of_free_electrons_eV": 4.04, "least_unscreened_plasma_energy_over_polarisations_eV": 3.75, "polarisation_of_plasmon_and_onset": "along c", "lowest_plasmon_eV": 15.16, "interband_onset_eV": null, "reflectance_percent": {"450 nm": 51, "550 nm": 48, "633 nm": 52, "650 nm": 54}, "permittivity_at_633_nm": {"ε1": -3.4, "ε2": 13}, "dip_in_reflectance": {"wavelength_nm": 560, "reflectance_percent": 48}, "interband_ε2": {"0.5 eV": 56, "0.75 eV": 49, "1 eV": 38, "1.25 eV": 30, "1.5 eV": 23, "2 eV": 13, "3 eV": 11, "5 eV": 7.0}, "plasmonic_quality_−ε1/ε2_at_633_nm": 0.26, "colour_CIELAB": {"L*": 76, "a*": 1, "b*": -1, "C*": 1}, "sunlight_absorbed_by_an_opaque_piece_percent": 40, "daylight_through_a_10_nm_film_percent": 31, "width_of_hyperbolic_range_eV": 0.0, "absorption_of_a_small_sphere_in_water_um2_per_um3": {"400 to 700 nm": 20, "700 to 1350 nm": 5.5}, "mean_interband_ε2_from_800_to_2500_nm": 38}, "ground_state": {"method": "r²SCAN", "program": "dft", "energy_above_hull_meV_per_atom": 28, "magnetic_order": "none"}, "notes_on_the_results": {"notes": ["The free electrons' plasma energy is 4.04 eV (3.7 across c and 4.6 along c). The plasmon is given for light polarised along c, where the crystal conducts best. That polarisation's ε₁ first rises through zero at 4.67 eV, but with an ε₂ of 5.4 that is too damped to count as a plasmon. The lowest zero that is sharp, or has little loss, is the plasmon at 15.16 eV.", "For light polarised along c, the ε₂ of the transitions between bands is already over 1 at 0.3 eV, the lowest energy that is looked at, so no onset is given. A clear window, in which it stays under 1 just above the plasmon, is looked for only where the plasmon lies under 5 eV.", "At 633 nm, by axis, ε is −1.0 + 12i across c and −8.2 + 16i along c. Depending on the polarisation, it reflects 47% across c and 62% along c, a contrast of 15 points.", "The absorption of a small sphere of it in water has no strong, clear peak between 0.5 and 5 eV, but rises to 64 μm² per μm³ by 5 eV. The sphere's plasmon needs ε₁ near −3.5 and a small ε₂.", "From 3.86 eV to 4.60 eV, ε₁ is negative for one polarisation and positive for another, and that is the widest of several such stretches. But to count as hyperbolic it has to be larger in size than ε₂ in both, and no such range is 0.05 eV wide. Within that stretch it comes nearest at 4.12 eV, where ε is 0.54 + 7.8i across c and −2.0 + 6.7i along c."]}, "run_times": {"this_property": ["r²SCAN single point with independent-particle optics (11 atoms, 396 k-points, 97 empty bands, k·p interpolation between the k-points): 29 min on 4 vCPUs (AMD EPYC)."]}}